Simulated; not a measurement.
{"formula": "YMn6Ge6", "space_group": "P6/mmm", "property": "surface energy and work function", "of": {"face": "(0 0 0 1)", "terminations": ["2 Ge, with Ge at 1.26 Å beneath it as cut", "Ge, with 3 Mn at 0.76 Å beneath it as cut"]}, "method": {"name": "r²SCAN on a slab", "program": "dft", "known_error": "In our r²SCAN tests on four faces of Fe and Ni, work functions were 0.25 to 1.0 eV too low, and Fe's mean surface energy matched measurement; other magnets' are untested."}, "notes": ["The slab was started in the crystal's magnetic order, and no other was tried at the face.", "The surface stress is rough: in our test on one face of a metal, it went from 0.8 to 1.9 N/m with the mesh and the thickness.", "The moments are sizes, for each element's outermost atoms, however deep those lie. Each is within a sphere whose radius is about 0.4 of its atom's shortest bond, so a change in that bond at the face changes the value by that alone.", "The cut breaks 25.8 Mn–Ge (2.52 Å) and 4.3 Ge–Ge (2.53 Å) bonds per nm², for the two new faces together.", "The slab's two sides differ, so its energy and stress are their means, and any pair of numbers is in the order of the terminations.", "The slab is bare and stoichiometric. A learned potential (PET-OMat) chose its cut and starting positions, from which r²SCAN relaxed it, with its middle held. A reconstruction may have been missed, and no other thickness was tried.", "The remaining notes are on the crystal's structure and ground state.", "r²SCAN can give a metal moments that are too large, or that the real one lacks, and can choose the wrong order."], "structure": {"cell": {"a": 5.183, "c": 8.145}, "sites": [["Y", "1a", 0, 0, 0], ["Mn", "6i", 0.5, 0, 0.2517], ["Ge", "2c", "1/3", "2/3", 0], ["Ge", "2d", "1/3", "2/3", 0.5], ["Ge", "2e", 0, 0, 0.3448]], "relaxed_in": "r²SCAN", "starting_structure": "a calculated one from the Materials Project", "slab": {"atoms": 26, "thickness_A": 16.3, "surface_cell": {"a": 5.18, "b": 5.18, "gamma": 120.0}}}, "values": {"mean_surface_energy_J_per_m2": 1.6, "work_function_eV": [5.07, 4.66], "mean_tensile_surface_stress_averaged_over_directions_N_per_m": 0.5, "outer_atoms_move_out_from_slab_middle_A": [{"Ge": 0.13}, {"Ge": 0.08}], "moment_within_spheres_of_topmost_atoms_μB": [{"Mn": 2.54}, {"Mn": 3.55}], "their_moment_within_spheres_in_the_crystal_μB": [{"Mn": 2.46}, {"Mn": 2.46}]}, "ground_state": {"method": "r²SCAN", "program": "dft", "energy_above_hull_meV_per_atom": 36, "magnetic_order": "antiferromagnetic"}, "notes_on_the_results": {"notes": ["Another cut of this face gives 1.69 J/m²."]}, "run_times": {"this_property": ["The learned potential PET-OMat, first guess at the structure, which DFT may not use (26 atoms): 12 s on 4 vCPUs (AMD EPYC).", "The learned potential PET-OMat, screening and relaxations of candidate slabs, 3 runs (at most 96 atoms): from 53 s (1 face) to 2.8 min (5 faces) on 16 vCPUs, summing to 4.6 min.", "r²SCAN relaxation in a fixed cell, 5 runs (spin-polarised, cell with vacuum): from 41 s (26 atoms, 49 k-points, 4 steps) to 6.7 min (78 atoms, 14 k-points, 6 steps) on 16 vCPUs, summing to 19 min.", "r²SCAN single point, 9 runs (spin-polarised): from 36 s (26 atoms, 121 k-points, cell with vacuum) to 4.1 min (52 atoms, 308 k-points) on 16 vCPUs, summing to 24 min.", "Together these used 13 vCPU-hours.", "These runs were for 5 cuts of its faces together."]}}